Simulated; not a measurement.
{"formula": "Cs2Ag2TiS4", "space_group": "P4_2/mcm", "property": "an insulator's band gap by Slater's half-occupation idea, a semilocal stand-in for GW", "method": {"name": "the DFT-1/2 method, starting from the crystal as relaxed in r²SCAN+rVV10", "program": "VASP 6.6.1; Quantum ESPRESSO 7.5 for the free atoms' tabulated potentials", "run_in": "PBEsol-1/2", "in_general": "Ferreira, Marques and Teles's method (2008) adds to PBEsol the change in an atom's potential on losing half an electron, cut off to give the widest gap. It is self-consistent, without spin–orbit coupling. Against Tran and Blaha's measured gaps (2017), ours average 0.3 eV too wide for 32 semiconductors (at worst 1.0), and too narrow for five wide-gap oxides (0.5), seven wide-gap halides (1.0), and copper(I) oxide and halides (0.9). Quantum ESPRESSO's atomic code gives that change in the potential, and VASP the levels. Our own scripts trim the change, add it to the PAW data, choose the shells and radii, and find the band edges.", "caveats": ["Its base functional and its rule for d shells were kept here partly because the alternatives overshot measured gaps further, and this crystal may have been among those compared."]}, "structure": {"cell": {"a": 6.005, "c": 13.597}, "sites": [["Cs", "4i", 0.2714, 0.2714, 0], ["Ag", "4e", 0, 0.5, 0.25], ["Ti", "2b", 0, 0, 0.25], ["S", "8o", 0.2158, 0.2158, 0.3513]], "relaxed_in": "r²SCAN+rVV10", "starting_structure": "a measured one from the Crystallography Open Database"}, "values": {"band_gap_in_PBEsol-1/2_in_eV": 2.59, "excess_of_the_least_direct_gap_over_the_band_gap_in_PBEsol-1/2_in_eV": 0}, "notes_on_the_results": {"notes": ["Band gap in PBEsol-1/2, by VASP, on the structure that r²SCAN+rVV10 gave: 2.59 eV, direct, at M.", "In plain PBEsol, the valence top's projection on the atoms' orbitals is 56% S p and 41% Ag d. Half an electron was taken from each of S 3p and Ag 4d.", "The radii were scanned on a coarser k-mesh, where plain PBEsol gives a gap of 1.50 eV. Each shell was scanned with the other kept shells corrected. With S 3p's potential cut off at 1.54, 1.80 and 2.10 Å, the gap is 2.55, 2.59 and 2.53 eV, against 2.03 without it, so 1.76 Å was taken, at the peak of a curve through those. With Ag 4d's potential cut off at 1.96, 2.29 and 2.68 Å, the gap is 2.53, 2.59 and 2.52 eV, against 1.91 without it, so 2.28 Å was taken, at the peak of a curve through those.", "With the correction, the projection is 54% S p and 44% Ag d at the valence top, and 76% Ti d and 18% S p at the conduction bottom.", "Band gap in r²SCAN+rVV10 itself, by our DFT code in the ground state: 1.75 eV, indirect, from M to Γ."]}, "run_times": {"this_calculation": ["VASP, PBEsol-1/2 ground state and band-edge search, with the coarser runs that choose the correction (18 atoms, 18 k-points): 17 min on 16 vCPUs (AMD EPYC)."]}}